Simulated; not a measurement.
{"material": "amorphous SiO₂/largely crystalline HfO₂ with an oxide layer of 75% In and 25% Sr", "family": "dipole layers between amorphous silica and largely crystalline hafnia", "design": {"dopant": "In", "codopant": "Sr", "share": 25}, "added_cations_1e14_per_cm2": {"In": 5.44, "Sr": 1.81}, "method": "Learned potentials made this structure. NEP89 quenched the two films, and PET-MAD relaxed them, and then, with every mass set to 25 u, melted the middle of the stack at 5000 K, held it at 3200 K for 4.5 ps, cooled it to 1400 K in 9 ps and then to 100 K, and relaxed it. r²SCAN at 500 eV (PAW, Γ point, dipole correction) then relaxed it for up to 12 steps, towards 0.12 eV/Å. Atoms tagged 0 stayed where the potentials put them, and those tagged 2 moved as one body. The undoped stacks' and crystalline oxides' values were calculated beforehand in the DFT code, with the same PAW files. A threshold shift is the vacuum step of a blank, which is the same stack with a layer of HfO₂, less this stack's.", "check_against_measurements": "This method missed its check: for six elements, differences between mean shifts were 0.32 V off, where 0.25 was allowed and predicting no change gives 0.44. That supports a large change's direction, and not its size. The other quantities are unchecked. No measured shift was compared for In. Measured with Sr alone, in other stacks: the most negative of five caps of unknown dose (Kirsch et al., Applied Physics Letters, 2008), whose shifts were 0.25 to 0.6 V in size (Sivasubramani et al., VLSI Symposium 2007).", "limits": "There is no silicon channel, gate metal or fixed charge, and the layer was put at the interface by hand. The potentials have no explicit long-range electrostatics. PET-MAD's energies favour large dipoles more than r²SCAN's do, so it probably exaggerates differences between layers. The slab's free faces can set its gap. The melt's height is fixed by an assumed volume for each oxide, which the added thickness mostly repeats.", "note": "This is one small glass. Its step scatters from glass to glass by 0.6 to 1.2 V, depending on the layer, so only the mean of many is a prediction. A state's shares are as the DFT code divides it among the atoms, and another division would give other shares.", "zero_of_the_shifts": "The blank only adds HfO₂ to HfO₂, which should shift nothing, yet its vacuum step lies 0.26 ± 0.05 V from that of the stack with no layer, for an unknown cause. So the zero of these shifts is unsure by about that much, and those from the blank were mostly more negative than the measured ones.", "threshold_shift_of_all_cells_V": {"mean": -0.549, "standard_error": 0.076, "cells": 127, "mean_from_the_stack_with_no_layer": -0.278}, "r2SCAN": {"vacuum_step_hafnia_less_silica_eV": -0.23, "slab_gap_eV": 3.289, "highest_filled_state_shares": {"O": 0.95, "Si": 0.01, "Hf": 0.02, "In": 0.02, "Sr": 0.0}, "lowest_empty_state_shares": {"O": 0.56, "Si": 0.07, "Hf": 0.05, "In": 0.31, "Sr": 0.01}, "threshold_shift_V": -1.599, "largest_force_left_eV_per_angstrom": 0.079, "dopants": {"In": {"effective_coordination_number": 4.38, "oxygen_bond_angstrom": 2.084, "share_of_its_oxygens_on_Si": 0.58, "share_of_its_oxygens_on_Hf": 0.69}, "Sr": {"effective_coordination_number": 6.16, "oxygen_bond_angstrom": 2.608, "share_of_its_oxygens_on_Si": 0.54, "share_of_its_oxygens_on_Hf": 0.77}}, "Si_O_Si_bridges": 38, "oxygens_on_one_Si": 19, "O_O_bonds": 0}, "structure_from_the_learned_potentials": {"cell_angstrom": [10.5, 10.5, 29.0], "elements": "O O Si O O Si O O O O Si Si O Si O O Si Si Si O Si O O O Si Si O O O O Si Si O O O O Si O O O O O Si O Si Si O Si O O O O Si O O O O O O O O Si O Si Si Si O O Si O O O O O Hf O O O O O O Hf Hf Hf Hf O Hf Hf O O O O O O O Hf O Hf O O O O O O Hf O Hf Hf O O Hf O Hf O O O O O Hf Hf Hf O O Hf O O O Hf O O O Hf Hf O O Hf O O O O Hf Hf O O In In O In O O In Sr O O O In O In Sr O O O O", "tags": "1001110011011110011100101001010001101000000101000011000101100111111101012112212121111221111122222121122112221122212211111111222211122122121122221111111111111111111", "positions_angstrom": [[0.144, 6.775, 9.708], [4.109, 6.675, 7.457], [1.584, 4.051, 7.981], [1.318, 9.587, 10.549], [2.209, 9.831, 15.326], [1.292, 5.91, 10.378], [2.352, 7.379, 5.704], [8.678, 5.124, 7.598], [4.121, 8.621, 12.318], [8.912, 3.315, 9.688], [1.629, 8.667, 6.425], [9.105, 3.7, 13.614], [8.724, 7.738, 12.404], [2.218, 8.649, 9.565], [6.544, 0.628, 12.957], [1.655, 8.47, 8.051], [7.398, 9.168, 8.514], [3.896, 7.179, 11.716], [1.55, 0.689, 10.973], [3.704, 9.234, 9.527], [3.836, 0.393, 6.282], [2.869, 3.189, 7.513], [5.208, 6.551, 11.053], [0.127, 3.354, 7.816], [2.097, 5.096, 13.085], [7.943, 5.652, 6.234], [7.91, 9.407, 5.414], [2.844, 1.168, 10.118], [6.96, 10.434, 7.594], [3.416, 6.059, 12.803], [5.672, 6.67, 7.877], [6.789, 10.482, 5.973], [5.194, 10.15, 5.732], [5.487, 0.605, 10.074], [4.056, 7.868, 17.773], [5.534, 3.272, 6.639], [9.008, 6.859, 13.788], [0.074, 8.82, 5.937], [6.182, 8.06, 8.573], [6.534, 6.389, 6.546], [7.602, 4.289, 5.361], [2.514, 9.981, 6.03], [3.943, 3.288, 6.283], [2.578, 7.165, 10.444], [9.007, 8.393, 6.14], [5.166, 7.448, 16.639], [3.984, 0.674, 7.888], [2.973, 6.073, 6.451], [8.116, 2.613, 7.264], [3.692, 1.853, 5.529], [9.699, 3.144, 12.212], [1.735, 4.589, 9.562], [9.042, 3.619, 8.112], [3.614, 4.779, 5.629], [7.008, 1.477, 5.328], [7.661, 5.646, 10.79], [8.846, 6.849, 5.587], [1.061, 5.668, 11.947], [8.151, 1.275, 11.117], [8.65, 8.45, 7.738], [5.913, 5.393, 8.845], [4.073, 0.332, 9.443], [0.255, 1.513, 10.481], [9.383, 2.294, 10.885], [2.934, 2.192, 13.182], [6.14, 5.313, 10.457], [9.373, 5.309, 13.517], [5.672, 3.951, 11.117], [7.038, 2.917, 6.098], [7.958, 9.16, 10.082], [1.665, 5.462, 7.203], [4.511, 2.068, 12.978], [0.246, 5.992, 23.665], [9.439, 10.295, 15.765], [3.137, 0.796, 16.2], [7.886, 7.734, 21.656], [5.165, 0.738, 21.852], [2.589, 2.211, 14.789], [7.93, 2.482, 23.611], [1.169, 1.76, 16.894], [0.24, 2.492, 23.67], [8.292, 8.526, 15.93], [10.204, 7.665, 19.236], [9.378, 1.808, 16.434], [2.426, 4.466, 19.508], [0.238, 9.495, 23.672], [6.638, 4.233, 23.238], [8.22, 0.602, 19.601], [4.803, 7.697, 15.081], [4.639, 1.807, 17.455], [5.491, 5.877, 16.746], [6.426, 0.155, 19.088], [7.886, 4.231, 21.653], [7.93, 9.478, 23.617], [5.165, 4.238, 21.848], [1.388, 7.744, 23.243], [10.415, 0.74, 21.854], [1.091, 1.019, 18.836], [2.636, 7.749, 21.656], [7.469, 1.723, 16.154], [7.781, 6.783, 14.854], [7.886, 0.73, 21.658], [5.165, 7.741, 21.85], [7.526, 3.333, 13.756], [2.906, 7.838, 19.413], [10.413, 7.743, 21.856], [4.05, 2.489, 22.137], [6.636, 7.734, 23.241], [8.922, 2.435, 20.077], [2.879, 4.218, 17.566], [1.386, 0.743, 23.246], [7.935, 5.978, 23.611], [9.301, 2.487, 22.14], [6.703, 4.028, 18.649], [5.489, 2.486, 23.665], [2.681, 9.494, 23.616], [10.013, 7.815, 14.657], [5.184, 3.483, 15.329], [8.509, 4.174, 19.169], [6.168, 1.939, 14.688], [8.123, 9.929, 12.311], [4.009, 2.622, 20.016], [2.009, 0.974, 12.522], [4.53, 0.892, 19.215], [2.636, 4.241, 21.652], [2.686, 5.993, 23.606], [2.684, 2.496, 23.614], [9.303, 5.987, 22.139], [1.358, 6.296, 19.216], [9.128, 6.016, 19.925], [3.841, 6.015, 19.996], [9.299, 9.49, 22.143], [6.635, 0.733, 23.243], [1.219, 9.025, 19.295], [5.492, 5.987, 23.662], [4.053, 5.99, 22.134], [2.838, 0.281, 18.215], [10.415, 4.238, 21.854], [1.264, 2.801, 19.548], [9.008, 9.312, 20.03], [1.391, 4.24, 23.241], [4.049, 9.49, 22.141], [5.488, 9.486, 23.669], [2.636, 0.747, 21.659], [5.087, 3.918, 17.371], [0.454, 9.713, 14.415], [4.856, 0.386, 15.208], [5.255, 9.341, 13.92], [4.166, 9.382, 20.051], [2.398, 3.594, 12.583], [1.498, 3.688, 15.984], [5.782, 5.474, 14.225], [9.893, 10.373, 12.816], [1.698, 5.181, 14.62], [9.481, 3.564, 17.557], [6.054, 1.999, 11.423], [9.679, 0.734, 18.23], [8.81, 7.212, 10.398], [6.449, 8.045, 19.535], [7.391, 9.229, 14.129], [10.002, 3.037, 14.85], [6.544, 8.323, 17.002], [9.298, 7.83, 17.561]]}, "structure_after_r2SCAN": {"cell_angstrom": [10.5, 10.5, 29.0], "elements": "O O Si O O Si O O O O Si Si O Si O O Si Si Si O Si O O O Si Si O O O O Si Si O O O O Si O O O O O Si O Si Si O Si O O O O Si O O O O O O O O Si O Si Si Si O O Si O O O O O Hf O O O O O O Hf Hf Hf Hf O Hf Hf O O O O O O O Hf O Hf O O O O O O Hf O Hf Hf O O Hf O Hf O O O O O Hf Hf Hf O O Hf O O O Hf O O O Hf Hf O O Hf O O O O Hf Hf O O In In O In O O In Sr O O O In O In Sr O O O O", "tags": "1001110011011110011100101001010001101000000101000011000101100111111101012112212121111221111122222121122112221122212211111111222211122122121122221111111111111111111", "positions_angstrom": [[-0.007, 6.714, 9.58], [4.109, 6.675, 7.457], [1.584, 4.051, 7.981], [1.169, 9.554, 10.508], [1.848, 9.761, 15.235], [1.15, 5.906, 10.297], [2.352, 7.379, 5.704], [8.678, 5.124, 7.598], [3.819, 8.589, 12.236], [8.861, 3.358, 9.684], [1.629, 8.667, 6.425], [8.791, 3.685, 13.578], [8.552, 7.742, 12.393], [2.142, 8.659, 9.568], [6.374, 0.714, 12.974], [1.655, 8.47, 8.051], [7.398, 9.168, 8.514], [3.71, 7.137, 11.643], [1.368, 0.662, 10.895], [3.62, 9.253, 9.554], [3.836, 0.393, 6.282], [2.869, 3.189, 7.513], [5.07, 6.607, 10.991], [0.127, 3.354, 7.816], [1.86, 5.069, 12.974], [7.943, 5.652, 6.234], [7.91, 9.407, 5.414], [2.63, 1.153, 9.997], [6.96, 10.434, 7.594], [3.223, 5.964, 12.658], [5.672, 6.67, 7.877], [6.789, 10.482, 5.973], [5.194, 10.15, 5.732], [5.315, 0.669, 10.151], [3.53, 7.805, 17.642], [5.534, 3.272, 6.639], [8.706, 6.814, 13.763], [0.074, 8.82, 5.937], [6.182, 8.06, 8.573], [6.534, 6.389, 6.546], [7.602, 4.289, 5.361], [2.514, 9.981, 6.03], [3.943, 3.288, 6.283], [2.432, 7.147, 10.373], [9.007, 8.393, 6.14], [4.647, 7.399, 16.511], [3.984, 0.674, 7.888], [2.973, 6.073, 6.451], [8.116, 2.613, 7.264], [3.692, 1.853, 5.529], [9.465, 3.087, 12.228], [1.703, 4.585, 9.553], [9.042, 3.619, 8.112], [3.614, 4.779, 5.629], [7.008, 1.477, 5.328], [7.535, 5.653, 10.859], [8.846, 6.849, 5.587], [0.836, 5.695, 11.854], [7.932, 1.296, 11.028], [8.65, 8.45, 7.738], [5.913, 5.393, 8.845], [3.949, 0.356, 9.451], [0.051, 1.466, 10.446], [9.202, 2.272, 10.869], [2.666, 2.182, 13.103], [6.023, 5.351, 10.47], [9.111, 5.28, 13.47], [5.474, 4.024, 11.133], [7.038, 2.917, 6.098], [7.907, 9.174, 10.08], [1.665, 5.462, 7.203], [4.245, 2.089, 12.912], [-0.436, 5.922, 23.528], [8.962, 10.225, 15.712], [2.696, 0.758, 16.117], [7.204, 7.663, 21.519], [4.484, 0.668, 21.714], [2.234, 2.191, 14.689], [7.249, 2.411, 23.474], [0.692, 1.682, 16.783], [-0.441, 2.422, 23.533], [7.816, 8.472, 15.846], [9.617, 7.598, 19.162], [8.93, 1.789, 16.411], [1.79, 4.39, 19.384], [-0.443, 9.425, 23.534], [5.956, 4.163, 23.101], [7.633, 0.528, 19.464], [4.31, 7.63, 14.947], [4.14, 1.756, 17.372], [5.007, 5.84, 16.648], [5.849, 0.053, 18.956], [7.204, 4.16, 21.516], [7.248, 9.408, 23.48], [4.483, 4.168, 21.711], [0.706, 7.673, 23.105], [9.734, 0.67, 21.717], [0.588, 0.917, 18.754], [1.954, 7.679, 21.518], [7.018, 1.607, 16.152], [7.417, 6.714, 14.749], [7.204, 0.66, 21.521], [4.483, 7.671, 21.713], [7.21, 3.333, 13.708], [2.314, 7.767, 19.255], [9.732, 7.672, 21.718], [3.368, 2.418, 22.0], [5.955, 7.663, 23.104], [8.238, 2.369, 19.958], [2.336, 4.159, 17.455], [0.704, 0.673, 23.108], [7.253, 5.907, 23.474], [8.62, 2.417, 22.003], [6.036, 4.045, 18.628], [4.807, 2.416, 23.528], [2.0, 9.424, 23.479], [9.655, 7.741, 14.708], [4.798, 3.457, 15.255], [7.845, 4.134, 19.115], [5.793, 1.902, 14.66], [7.841, 9.938, 12.261], [3.357, 2.536, 19.886], [1.813, 0.936, 12.432], [3.977, 0.817, 19.125], [1.955, 4.171, 21.515], [2.005, 5.923, 23.469], [2.002, 2.426, 23.477], [8.622, 5.917, 22.002], [0.738, 6.228, 19.084], [8.475, 5.978, 19.815], [3.205, 5.951, 19.861], [8.618, 9.42, 22.006], [5.953, 0.663, 23.106], [0.633, 8.975, 19.168], [4.811, 5.916, 23.525], [3.372, 5.92, 21.997], [2.335, 0.189, 18.091], [9.734, 4.168, 21.717], [0.636, 2.734, 19.413], [8.388, 9.237, 19.902], [0.709, 4.17, 23.103], [3.367, 9.42, 22.004], [4.806, 9.416, 23.532], [1.954, 0.677, 21.522], [4.514, 3.892, 17.273], [0.04, 9.63, 14.46], [4.441, 0.371, 15.102], [4.867, 9.296, 13.876], [3.545, 9.303, 19.923], [2.114, 3.562, 12.463], [1.083, 3.642, 15.814], [5.439, 5.422, 14.158], [9.577, 10.382, 12.83], [1.452, 5.159, 14.498], [8.796, 3.49, 17.509], [5.898, 2.089, 11.468], [9.181, 0.689, 18.172], [8.728, 7.186, 10.428], [5.851, 7.934, 19.395], [6.968, 9.115, 13.972], [9.643, 3.042, 14.851], [6.019, 8.296, 16.842], [8.734, 7.759, 17.483]]}, "run_times": ["melt and quench of 2 cells with the learned potential PET-MAD, 64 runs (163 atoms): 2,027 to 4,912 s each on 4 vCPUs (AMD EPYC, Intel Xeon).", "r²SCAN relaxation, 127 runs (163 atoms): 136 to 1,043 s each on 16 vCPUs (AMD EPYC, Intel Xeon).", "HSE06 single point, 4 runs (163 atoms): 420 to 833 s each on 16 vCPUs (AMD EPYC, Intel Xeon)."]}